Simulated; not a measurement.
{"formula": "Rb3Pb2PuS6", "space_group": "C2/m", "property": "orbital make-up of the electronic states", "method": {"name": "r²SCAN+rVV10, with Löwdin's projections of the states", "program": "our DFT code", "known_error": "In our tests on 61 crystals, our DFT code and VASP agreed within 0.05 eV on a centre and 1 point on a share nine times in ten, but another choice of orbitals often changes a share by 10 to 60% of itself, and typically moves a centre by 0.1 eV, or by 0.3 for an early metal's d and 0.7 for a metal's p."}, "notes": ["Our DFT code projects the states on free atoms' orbitals, made orthogonal by Löwdin's method, and our own script averages over energy, so counts and shares are approximate.", "A shell's centre is the mean energy of the middle 80% of its filled states, over all its element's atoms, and its marks are the means around their 10% and 90% points. Its count includes its share of the bonds, so a formally empty shell has one too.", "Energies are from the valence-band top, and states are counted down to −12 eV, or −17 for Rb 4p, Pb 6s, Pb 6p, Pu 6d and S 3p. A shell may have gaps between its marks, so its centre is a mean and needn't be a level. Weight in a distant band can pull a mark far out, and the centre too.", "In reality the 5f states of Pu are much changed by spin–orbit coupling and by correlation, which are left out, so their figures are only a rough guide.", "The shares of the highest filled and the lowest empty state are means over any states that are degenerate with them. Those within 0.3 eV can differ, since a flatter band nearby can outweigh that state.", "The rest of the states lies in shells that aren't named, such as most elements' outer s, or in no orbital, as between the atoms. Most metals' empty p shells aren't projected on, so their neighbours' counts and shares take in part of that weight.", "The d shell of Pu is wide enough to take in part of the neighbours' states, so its weight in the filled states can be too high.", "These states are calculated without spin–orbit coupling, which would split Pb 6p and Rb 4p.", "The remaining notes are on the crystal's structure and ground state.", "A partly filled 5f shell has several states in r²SCAN, and a calculation can end in one that is up to 0.1 eV per atom above the lowest, with another gap and another ranking of the magnetic orders.", "r²SCAN puts the filled 5f levels of plutonium too high and the empty ones too low, so the real gap may be much wider than r²SCAN's.", "r²SCAN+rVV10 can choose the wrong magnetic order, or give one to a crystal that really has none."], "caution": "The crystal's structure or ground state is in some doubt; see the notes after the results.", "structure": {"cell": {"a": 7.318, "b": 12.615, "c": 7.852, "beta": 107.9}, "sites": [["Rb", "2a", 0, 0, 0], ["Rb", "4g", 0, 0.3222, 0], ["Pb", "4h", 0, 0.1654, 0.5], ["Pu", "2d", 0, 0.5, 0.5], ["S", "4i", 0.268, 0, 0.7015], ["S", "8j", 0.2161, 0.349, 0.6968]], "relaxed_in": "r²SCAN+rVV10", "starting_structure": "a calculated one from the Alexandria database"}, "values": {"filled_shells": {"Rb 4p": {"electrons_per_atom": 6.0, "centre_eV": -10.8, "lower_mark_eV": -11.3, "upper_mark_eV": -10.6}, "Pb 6s": {"electrons_per_atom": 1.9, "centre_eV": -6.6, "lower_mark_eV": -9.1, "upper_mark_eV": -0.8}, "Pb 6p": {"electrons_per_atom": 1.5, "centre_eV": null, "lower_mark_eV": null, "upper_mark_eV": -1.7}, "Pu 6d": {"electrons_per_atom": 2.6, "centre_eV": null, "lower_mark_eV": null, "upper_mark_eV": -1.2}, "Pu 5f": {"electrons_per_atom": 5.0, "centre_eV": -1.71, "lower_mark_eV": -2.5, "upper_mark_eV": -0.8}, "S 3p": {"electrons_per_atom": 4.7, "centre_eV": -2.01, "lower_mark_eV": -3.5, "upper_mark_eV": -0.9}}, "shares_within_0.3_eV_of_the_valence_band_top_percent": {"S 3p": 64, "Pu 5f": 16, "Pb 6s": 14, "Pu 6d": 2, "Pb 6p": 1, "the rest": 2}, "shares_within_0.3_eV_of_the_conduction_band_bottom_percent": {"Pu 5f": 64, "S 3p": 30, "Pb 6s": 1, "the rest": 4}, "shares_of_the_highest_filled_state_percent": {"S 3p": 62, "Pu 5f": 22, "Pb 6s": 13, "the rest": 2}, "shares_of_the_lowest_empty_state_percent": {"Pu 5f": 97, "S 3p": 2, "the rest": 1}}, "ground_state": {"method": "r²SCAN+rVV10", "program": "our DFT code", "energy_above_hull_meV_per_atom": 3, "magnetic_order": "antiferromagnetic"}, "notes_on_the_results": {"notes": ["Part of Pb 6p lies far down, among the s bands, which pull its lower mark down to −11.9 eV, and can pull its centre too, which comes out at −3.86 eV, so neither is given as a value.", "Part of Pu 6d lies far down, among the s bands, which pull its lower mark down to −12.2 eV, and can pull its centre too, which comes out at −4.96 eV, so neither is given as a value.", "The highest energy at which Rb 4p holds most of the states is −10.32 eV, and the next band begins 2.60 eV above that.", "The remaining notes are on the crystal's structure and ground state.", "The ground state's moments on plutonium are the spins alone, without the orbital moments that spin–orbit coupling brings. The real moments on plutonium, and their order, may be quite different, or they may vanish."]}, "run_times": {"this_property": ["Our DFT code, r²SCAN+rVV10 single point with density of states (24 atoms, 48 k-points, 320-point k-mesh for the density of states, spin-polarised): 27 min on 16 vCPUs (Intel Xeon)."]}}